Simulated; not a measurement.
{"formula": "SrFeAl9", "space_group": "P6_3/mmc", "property": "Mössbauer parameters", "of": {"nucleus": "57Fe"}, "method": {"name": "r²SCAN", "program": "dft", "known_error": "In our tests its isomer shifts missed 37 measured ones by 0.07 mm/s on average, and its splittings were typically a quarter off, but far more in FeSi, FeP and FeSe and where d orbitals are nearly degenerate."}, "notes": ["The parameters are for atoms at rest. Velocities are for the γ ray of 14.41 keV. The splitting has the sign of eQVzz, for the excited level's tabulated quadrupole moment Q of +160 mb (Stone, IAEA, INDC(NDS)-0833, 2021).", "The isomer shift is against α-iron, at room temperature, from the density at the nucleus by a straight line that is fitted to the measured shifts of 37 sites.", "The remaining notes are on the crystal's structure and ground state.", "r²SCAN puts the magnetic metals Cr, Fe and Co too low in energy beside many of their compounds, so one that has been made can seem unstable, most of all where that element is among its competing phases."], "values": {"sites": {"Fe": {"isomer_shift_mm_per_s": 0.03, "quadrupole_splitting_mm_per_s": -0.15, "Vzz_1e21_V_per_m2": -0.88, "asymmetry": 0, "Vzz_axis": "along c"}}}, "structure": {"cell": {"a": 7.471, "c": 8.149}, "sites": [["Sr", "2b", 0, 0, 0.25], ["Fe", "2c", "1/3", "2/3", 0.25], ["Al", "6h", 0.5213, 0.0426, 0.25], ["Al", "12k", 0.2112, 0.4224, 0.02]], "relaxed_in": "r²SCAN", "starting_structure": "a guess, made by putting other elements into another crystal's structure, and relaxing or resizing it with learned potentials"}, "ground_state": {"method": "r²SCAN", "program": "dft", "energy_above_hull_meV_per_atom": 10, "magnetic_order": "none"}, "notes_on_the_results": {"notes": ["At Fe, a coarser mesh of k-points changes the quadrupole splitting by 0.02 mm/s.", "By Löwdin's projections, Fe's d orbitals hold 7.27 electrons, and dxy + dx²−y² − (dxz + dyz)/2 − dz² is −0.02, with z along the axis of Vzz. These counts move charge from anions to cations, so they compare only between sites with like neighbours, and to about 0.03 electron. A positive imbalance makes Vzz more positive, but uneven p orbitals, which aren't counted, often outweigh it."]}, "run_times": {"this_property": ["r²SCAN single point with electric field gradients, 2 runs (22 atoms): 7 s (294 k-points) and 12 s (648 k-points) on 16 vCPUs (AMD EPYC).", "r²SCAN single point (22 atoms, 294 k-points): 10 s on 16 vCPUs (AMD EPYC).", "Together these used 7.7 vCPU-minutes."]}}